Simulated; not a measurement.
{"formula": "Dy2SnS5", "space_group": "Pbam", "property": "relaxed structure and formation energy", "method": {"name": "r²SCAN", "program": "our DFT code", "known_error": "On compounds of trivalent lanthanides with 4f in the core in our tests, it missed measured volumes by 1.5% and five formation enthalpies by 0.1 eV per atom on average. Its competing phases and elements may have used any of our builds. Put on one zero, their energies agreed within 0.13 meV per atom in nine of ten, but about one magnetic run in fifty ended in another state."}, "notes": ["A learned potential took the relaxation's first steps, and DFT finished it. No distortion of lower symmetry was looked for, except any that an order of spins or orbitals brings, so the crystal may be unstable against one.", "The values with spin–orbit coupling rest on a further run, with no atom moved. All the others leave it out.", "The hull is built from a list of measured and predicted phases of these elements, in the same method. Most of those were relaxed by a learned potential and then loosely by DFT, which in a few left the potential's cell as it was.", "A label such as S1 counts that element's sites, in the structure's order.", "Our list of phases has no other structure of this formula, so none was compared.", "Dy is calculated as trivalent, with its 4f electrons held in the core, so their moment and levels are left out. Its PAW file is pslibrary's, regenerated with an added f projector that was set by agreement with VASP.", "Holding 4f in the core leaves false steps in formation energy from one lanthanide to the next. The energy above the hull mostly cancels these steps. A frozen 4f shell overstates the lanthanides' contraction. In our r²SCAN tests against measured cells, insulators' volumes were typically 2% too large with Pr or Nd and 1 to 2% too small with Dy to Tm, against 0.5% too large with Y, La or Lu.", "Its values with spin–orbit coupling are our DFT code's without it, plus the changes that VASP finds in r²SCAN, since our DFT code can't add it with our PAW files that hold 4f electrons in the core."], "caution": "Some of these results are doubtful; see the notes after them.", "structure": {"cell": {"a": 7.737, "b": 11.321, "c": 3.794}, "sites": [["Dy", "4g", 0.0257, 0.3267, 0], ["Sn", "2b", 0, 0, 0.5], ["S", "2d", 0, 0.5, 0.5], ["S", "4g", 0.1681, 0.0978, 0], ["S", "4h", 0.1778, 0.806, 0.5]], "relaxed_in": "r²SCAN", "before_relaxation": {"source": "a calculated one from the Materials Project", "space_group": "Pbam", "cell": {"a": 7.74, "b": 11.358, "c": 3.821}, "sites": [["Dy", "4g", 0.0323, 0.3278, 0], ["Sn", "2b", 0, 0, 0.5], ["S", "2d", 0, 0.5, 0.5], ["S", "4g", 0.1716, 0.0977, 0], ["S", "4h", 0.1752, 0.8039, 0.5]]}}, "values": {"formation_energy_eV_per_atom": -1.675, "energy_above_hull_meV_per_atom": 17, "band_gap_eV": 0.51, "gap_is_direct": false, "least_direct_gap_eV": 0.56, "density_g_per_cm3": 6.04, "volume_Å3_per_atom": 20.77, "magnetic_order_without_4f_moments": "none", "formation_energy_with_spin_orbit_eV_per_atom": -1.668, "band_gap_with_spin_orbit_eV": 0.51, "least_direct_gap_with_spin_orbit_eV": 0.55, "dimensions_of_bonding": 3, "is_polar": false, "nearest_neighbours_Å": {"Sn–S": 2.55, "Dy–S": 2.74}, "neighbours": {"Dy": "8 S at 2.74 to 2.99 Å", "Sn": "6 S (4 at 2.55 and 2 at 2.59 Å) [SnS₆ octahedron, angles 84 to 96°]", "S1": "4 Dy at 2.74 Å", "S2": "2 Sn at 2.55 Å (96° apart) and 2 Dy at 2.82 and 2.90 Å", "S3": "1 Sn at 2.59 Å and 4 Dy (2 at 2.89 and 2 at 2.99 Å)"}, "shortest_distances_of_other_pairs_Å": {"Dy–Dy": 3.79, "Sn–Sn": 3.79}, "lowest_mixture_of_other_formulas": [{"formula": "Dy2S3", "space_group": "Ia-3", "share_of_atoms": 0.625, "formation_energy_eV_per_atom": -2.412, "structure_is_by_analogy": true}, {"formula": "SnS2", "space_group": "P-3m1", "share_of_atoms": 0.375, "formation_energy_eV_per_atom": -0.492, "structure_is_from": "the Materials Project"}], "energy_above_that_mixture_meV_per_atom": 17}, "notes_on_the_results": {"notes": ["With a gap as narrow as this crystal's, r²SCAN can put the wrong valley lowest, as it does in Ge.", "Through its 8 S, Dy shares faces with 4 Dy, edges with 1 Dy and 2 Sn, and corners with 6 Dy and 4 Sn. Through its 6 S, Sn shares edges with 4 Dy and 2 Sn, and corners with 8 Dy.", "The formation energy is relative to hcp Dy (taken without spin, though weak 5d moments would lower that metal by about 20 meV per atom in r²SCAN with 4f frozen), grey Sn and orthorhombic S₈.", "The relaxed crystal is itself among the listed phases, one from the Materials Project, and the Materials Project or the COD lists a sample in its space group.", "No moments survive from a start with parallel spins.", "The band gap is indirect, from a point near k = (0, 0, 0.12) to Γ. At their nearest, the two edges' k-points lie 0.19 Å⁻¹ apart. The least direct gap lies at Γ. Here k is in the reciprocal axes of the conventional cell.", "In VASP's r²SCAN, the gap with spin–orbit coupling is 0.51 eV, against 0.51 eV without it.", "At its size, the gap in r²SCAN is typically 20 to 40% too narrow, by our tests, and can be under half the real one."]}, "run_times": {"relaxation_and_ground_state": ["The learned potential PET-OMat, first guess at the structure, which DFT may not use (16 atoms): 7 s on 4 vCPUs (AMD EPYC).", "Our DFT code, r²SCAN single point, 3 runs (16 atoms): from 10 s (24 k-points, spin-polarised) to 17 s (120 k-points) on 4 vCPUs (AMD EPYC), summing to 38 s.", "Our DFT code, r²SCAN relaxation (16 atoms, 60 k-points, 6 steps): 26 s on 4 vCPUs (AMD EPYC).", "Our DFT code, r²SCAN single point with band energies (16 atoms, 72 k-points, bands at 88 k-points): 14 s on 16 vCPUs (AMD EPYC).", "Our DFT code, r²SCAN single point with band energies (16 atoms, 72 k-points, bands at 11 k-points): 20 s on 4 vCPUs (AMD EPYC)."]}}